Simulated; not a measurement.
{"formula": "Au2Zn3Sn2", "space_group": "P6_3/mmc", "property": "orbital make-up of the electronic states", "method": {"name": "r²SCAN, with Löwdin's projections of the states", "program": "our DFT code", "known_error": "In our tests on 61 crystals, our DFT code and VASP agreed within 0.05 eV on a centre and 1 point on a share nine times in ten, but another choice of orbitals often changes a share by 10 to 60% of itself, and typically moves a centre by 0.1 eV, or by 0.3 for an early metal's d and 0.7 for a metal's p."}, "notes": ["Our DFT code projects the states on free atoms' orbitals, made orthogonal by Löwdin's method, and our own script averages over energy, so counts and shares are approximate.", "A shell's centre is the mean energy of the middle 80% of its filled states, over all its element's atoms, and its marks are the means around their 10% and 90% points. Its count includes its share of the bonds, so a formally empty shell has one too.", "In our tests against measurement (in arXiv:1505.05245 and arXiv:2007.11150), r²SCAN put the d states of Zn and Cd 1.6 to 3.2 eV too high.", "Energies are from the Fermi level, and states are counted down to −12 eV, or −17 for Zn 3d, Sn 5s and Sn 5p. A shell may have gaps between its marks, so its centre is a mean and needn't be a level. Weight in a distant band can pull a mark far out, and the centre too.", "Densities of states are of both spins, and are converged to about 5%, except beside narrow peaks and in dips. Those at the Fermi level are averaged over about 0.1 eV, so beside a steep edge they take in its tail.", "The rest of the states lies in shells that aren't named, such as most elements' outer s, or in no orbital, as between the atoms. Most metals' empty p shells aren't projected on, so their neighbours' counts and shares take in part of that weight.", "These states are calculated without spin–orbit coupling, which would split Au 5d and Sn 5p.", "The remaining notes are on the crystal's structure and ground state.", "r²SCAN puts grey tin, the reference for Sn, about 0.1 eV per atom too far below white tin, the metal (against the real difference in Mehl et al., arXiv:2010.07168). So a metal's formation energy can be about 0.1 eV too high for each Sn atom, as our fit to measured intermetallics also finds, with a wide scatter. That changes its energy above the hull only where elemental Sn is a competing phase."], "structure": {"cell": {"a": 4.491, "c": 15.841}, "sites": [["Au", "2a", 0, 0, 0], ["Au", "2c", "1/3", "2/3", 0.25], ["Zn", "2d", "1/3", "2/3", 0.75], ["Zn", "4e", 0, 0, 0.1695], ["Sn", "4f", "1/3", "2/3", 0.0725]], "relaxed_in": "r²SCAN", "starting_structure": "a calculated one, made by putting other elements into a structure from the Materials Project or the Crystallography Open Database and relaxing it with the learned potential PET-OMat"}, "values": {"filled_shells": {"Au 5d": {"electrons_per_atom": 9.6, "centre_eV": -5.71, "lower_mark_eV": -7.3, "upper_mark_eV": -4.4}, "Zn 3d": {"electrons_per_atom": 10.0, "centre_eV": -8.01, "lower_mark_eV": -8.5, "upper_mark_eV": -7.3}, "Sn 5s": {"electrons_per_atom": 1.7, "centre_eV": -7.39, "lower_mark_eV": -10.2, "upper_mark_eV": -1.9}, "Sn 5p": {"electrons_per_atom": 3.0, "centre_eV": -3.72, "lower_mark_eV": -7.7, "upper_mark_eV": -0.8}}, "states_at_the_fermi_level_per_eV_per_atom": 0.35, "mean_states_per_eV_per_atom_in_ranges_from_the_fermi_level": {"−1.5 to 0 eV": 0.27, "−0.3 to 0 eV": 0.34, "0 to 0.3 eV": 0.35, "0 to 1.5 eV": 0.32}, "shares_at_the_fermi_level_percent": {"Sn 5p": 41, "Sn 5s": 11, "Au 5d": 9, "Zn 3d": 1, "the rest": 38}, "states_at_the_fermi_level_per_eV_per_atom_of_its_element": {"Au 5d": 0.11, "Zn 3d": 0.006, "Sn 5s": 0.14, "Sn 5p": 0.5}}, "ground_state": {"method": "r²SCAN", "program": "our DFT code", "energy_above_hull_meV_per_atom": 60, "magnetic_order": "none"}, "notes_on_the_results": {"notes": ["Within 1.5 eV of the Fermi level the density of states, per eV and atom and averaged over about 0.1 eV, is highest (0.42) at +1.40 eV. Within 1.5 eV of the Fermi level it is lowest (0.18) at +0.60 eV."]}, "run_times": {"this_property": ["Our DFT code, r²SCAN single point with density of states (14 atoms, 243 k-points, 1,445-point k-mesh for the density of states): 19 s on 16 vCPUs (AMD EPYC)."]}}